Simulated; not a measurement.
{"formula": "CaMgZn2Al", "space_group": "I-4m2", "property": "optical response and colour of a metal", "method": {"name": "r²SCAN", "program": "dft", "known_error": "In our tests on 21 metals, its reflectance near 633 nm missed the measured one by 4 percentage points in the median, but by 19 to 28 in copper, TiN and AuAl₂, and in an earlier test by 38 in VN."}, "notes": ["The spectrum is that of independent particles, without local fields or spin–orbit coupling. The free electrons' damping isn't calculated, but taken as 0.1 eV. The transitions between bands are smeared by 0.1 eV, and their lifetimes, which would smooth peaks and dips, are left out.", "A reflectance is a flat surface's at normal incidence, and the colour is that of its mirror reflection in daylight. They and ε are means over polarisations. The film is free-standing and has that mean ε, and the sunlight is AM1.5G. The sphere is far smaller than the wavelength, and a value for a range is a mean over photon energy. The dip is the lowest clear local minimum from 390 to 750 nm, and its place is only rough.", "The lowest plasmon is taken as the first energy at which ε₁ rises through zero with an ε₂ under 2, or under 5 if that zero is sharp. The strongest peak of energy loss can lie far higher. Over 8 eV ε₁ often grazes zero, so the plasmon can be many eV wide, and another zero could have counted. Its energy hasn't been tested against measurement."], "structure": {"cell": {"a": 4.254, "c": 11.371}, "sites": [["Ca", "2a", 0, 0, 0], ["Mg", "2c", 0, 0.5, 0.25], ["Zn", "4e", 0, 0, 0.3919], ["Al", "2d", 0, 0.5, 0.75]], "relaxed_in": "r²SCAN", "starting_structure": "a calculated one from the Alexandria database"}, "values": {"unscreened_plasma_energy_of_free_electrons_eV": 6.38, "least_unscreened_plasma_energy_over_polarisations_eV": 6.26, "polarisation_of_plasmon_and_onset": "none, as they are those of the mean ε", "lowest_plasmon_eV": 12.11, "interband_onset_eV": null, "reflectance_percent": {"450 nm": 56, "550 nm": 67, "633 nm": 62, "650 nm": 61}, "permittivity_at_633_nm": {"ε1": -7.3, "ε2": 22}, "dip_in_reflectance": {"wavelength_nm": 390, "reflectance_percent": 53}, "interband_ε2": {"0.5 eV": 31, "0.75 eV": 25, "1 eV": 19, "1.25 eV": 16, "1.5 eV": 20, "2 eV": 21, "3 eV": 11, "5 eV": 3.8}, "plasmonic_quality_−ε1/ε2_at_633_nm": 0.34, "colour_CIELAB": {"L*": 85, "a*": -5, "b*": 7, "C*": 8}, "sunlight_absorbed_by_an_opaque_piece_percent": 31, "daylight_through_a_10_nm_film_percent": 23, "width_of_hyperbolic_range_eV": 0.0, "absorption_of_a_small_sphere_in_water_um2_per_um3": {"400 to 700 nm": 19, "700 to 1350 nm": 5.4}, "mean_interband_ε2_from_800_to_2500_nm": 20}, "ground_state": {"method": "r²SCAN", "program": "dft", "energy_above_hull_meV_per_atom": 23, "magnetic_order": "none"}, "notes_on_the_results": {"notes": ["The free electrons' plasma energy is 6.38 eV (6.3 across c and 6.6 along c). With the transitions between bands, the lowest plasmon lies at 12.11 eV, where the mean ε₁ rises through zero and ε₂, with the free electrons' part, is 0.30.", "Up to 8 eV, the mean ε₂ of the transitions between bands has a local peak of 24 at 1.6 eV. It is already over 1 at 0.3 eV, the lowest energy that is looked at, so no onset is given. A clear window, in which it stays under 1 just above the plasmon, is looked for only where the plasmon lies under 5 eV.", "The absorption of a small sphere of it in water has no strong, clear peak between 0.5 and 5 eV, but rises to 127 μm² per μm³ by 5 eV. The sphere's plasmon needs ε₁ near −3.5 and a small ε₂."]}, "run_times": {"this_property": ["r²SCAN single point with independent-particle optics (5 atoms, 576 k-points, 60 bands, k·p interpolation between the k-points): 36 s on 4 vCPUs (AMD EPYC)."]}}